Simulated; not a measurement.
{"material": "amorphous Si₈₃Zr₁₇ oxide", "family": "silicate glasses and oxynitrides", "design": {"base": "Si", "second": "Zr", "second_percent": 17, "third": null, "third_percent": 0, "fourth": null, "fourth_percent": 0, "nitrogen": 0}, "nominal_atomic_percent": {"O": 66.67, "Si": 27.67, "Zr": 5.67}, "method": "The learned potential PET-MAD-S 1.6 cooled 6 melts of about 101 atoms (starting temperature 4100 to 4500 K) at 89 to 99 K/ps, with its pressure corrected to DFT's, to 45% of their starting temperature, and then to 300 K in a few ps. r²SCAN+rVV10 then relaxed each glass's atoms and volume at 0 K. Springs kept the hot anions from pairing. So fast a quench leaves more disorder than a real glass has, and the composition may really crystallise or unmix. VASP then calculated the cells in r²SCAN+rVV10 at one k-point, without spin. A cell counts as relaxed if no force is over 0.15 eV/Å. A learned potential proposes how the ions follow a strain or a field, and directions in which it slides are pinned. That can leave one cell's modulus a fifth too high. The moduli are Voigt's averages, an upper bound. Neighbours are counted within 1.32 times the cation's usual distance to its three nearest anions, and their means are over the cations. The mean bond length averages each kind of bond's median. The formation energy is from the elements' crystals and molecules, whose runs had their own cutoff and k-meshes, with no correction. The electrons' responses are plain r²SCAN's. The spectrum is of independent electrons on a finer mesh, with the empty bands raised by HSE06's shift. Tauc's line is fitted where α is 30,000 to 200,000 per cm, and no gap is given where it ends well below the cells' lowest transitions. The index is at 633 nm, from ε∞ in a finite field, with that spectrum's dispersion.", "check_against_measurements": {"summary": "Against measurements on dense films and bulk glasses of oxides and oxynitrides, this method's mean error, and its root-mean-square error in a change, were: density 1% low and 5% (45 cases); Young's modulus 18% low and 21% (29 cases); index 1% high and 3% (34 cases); dielectric constant κ 3% low and 37% (76 cases); Tauc gap 13% low and 23% (31 cases, and 1 with no value). Over amorphous materials of all sorts, they were 1% high and 2% for 50 bond lengths, and 1% high and 13% for 53 coordination numbers. No formation energy or thermal conductivity was compared.", "properties": {"density": {"bar": "met", "least_change_taken_as_resolved": "12%"}, "Young's modulus": {"bar": "missed, with an error in a change of 21% (23% among films), against a bar of 11% and 64% for predicting no change", "least_change_taken_as_resolved": "26%"}, "refractive index": {"bar": "missed, with an error in a change of 4.1% among films, against a bar of 3.5% and 19% for predicting no change", "least_change_taken_as_resolved": "7%"}, "dielectric constant κ": {"bar": "missed, with an error in a change of 37% (45% among films), against a bar of 15% and 90% for predicting no change", "least_change_taken_as_resolved": "57%"}, "Tauc gap": {"bar": "missed, with an error in a change of 23%, against a bar of 9% and 39% for predicting no change", "least_change_taken_as_resolved": "26%"}, "mean bond length": {"bar": "missed, with an error in a change of 2.7% among films, against a bar of 2% and 22% for predicting no change", "least_change_taken_as_resolved": "4%"}, "mean coordination number": {"bar": "missed, with an error in a change of 13% (15% among films), against a bar of 10% and 69% for predicting no change", "least_change_taken_as_resolved": "17%"}}}, "density_g_per_cm3": {"mean": 2.662, "standard_error": 0.055, "cells": 6}, "youngs_modulus_gpa": {"mean": 70.45, "standard_error": 3.907, "cells": 6}, "refractive_index": {"mean": 1.564, "standard_error": 0.011, "cells": 4}, "static_dielectric_constant": {"mean": 5.142, "standard_error": 0.151, "cells": 4}, "tauc_gap_ev": {"mean": 5.982, "standard_error": 0.037, "cells": 4}, "mean_coordination": {"mean": 4.233, "standard_error": 0.018, "cells": 6}, "mean_bond_length_angstrom": {"mean": 1.71, "standard_error": 0.007, "cells": 6}, "formation_energy_ev_per_atom": {"mean": -3.054, "standard_error": 0.009, "cells": 6}, "reuss_lower_bound_on_youngs_modulus_gpa": 65.472, "neighbours": {"O": {"Si": {"number": 1.663, "median_distance_angstrom": 1.62}, "Zr": {"number": 0.453, "median_distance_angstrom": 2.042}}, "Si": {"O": {"number": 4.0, "median_distance_angstrom": 1.62}}, "Zr": {"O": {"number": 5.382, "median_distance_angstrom": 2.042}}}, "spectrum": {"note": "Near and below the gap it includes the defect states that so fast a quench leaves.", "photon_energy_ev": [5.0, 5.5, 6.0, 6.5, 7.0, 7.5, 8.0, 8.5, 9.0], "epsilon_2": [0.002, 0.004, 0.023, 0.135, 0.459, 0.916, 1.201, 1.106, 1.139]}, "notes_on_the_results": {"remarks": ["HSE06's highest filled and lowest empty levels at Γ, which may be a defect's, lie 5.12, 5.98, 5.11, 5.12 eV apart in the cells. It puts the six levels on each side of the gap 1.20 eV further apart, on average, than r²SCAN does.", "Tauc's line is fitted to the cells' mean r²SCAN spectrum of independent electrons, raised by that much, where α is 30,000 to 200,000 cm⁻¹. α first reaches 10,000 cm⁻¹ at 6.30 eV and 100,000 cm⁻¹ at 7.15 eV.", "The cells' own indices are 1.551, 1.591, 1.571, 1.544, and those cells' mean density is 2.664 g/cm³."]}, "run_times": ["melt and quench on the learned potential PET-MAD-S 1.6 (with VASP's single points, to correct its pressure), 6 runs (99 to 102 atoms): 6,848 to 8,548 s each on 4 vCPUs (AMD EPYC).", "r²SCAN+rVV10 relaxation in VASP, 6 runs (99 to 102 atoms): 259 to 1,276 s each on 16 vCPUs (AMD EPYC, Intel Xeon).", "r²SCAN response to a field in VASP, 4 runs (99 to 102 atoms): 1,047 to 2,919 s each on 16 vCPUs (AMD EPYC, Intel Xeon).", "r²SCAN+rVV10 force constants in VASP, 4 runs (99 to 102 atoms): 476 to 983 s each on 16 vCPUs (AMD EPYC, Intel Xeon).", "r²SCAN+rVV10 elastic constants in VASP, 6 runs (99 to 102 atoms): 729 to 1,472 s each on 16 vCPUs (AMD EPYC, Intel Xeon).", "HSE06 levels in VASP, 4 runs (99 to 102 atoms): 172 to 222 s each on 16 vCPUs (AMD EPYC, Intel Xeon).", "r²SCAN optical spectrum in VASP, 4 runs (99 to 102 atoms): 531 to 1,055 s each on 16 vCPUs (AMD EPYC, Intel Xeon).", "r²SCAN response to a field in VASP (again, by damped steps, as the Born charges had missed their sum rule), 2 runs (99 to 102 atoms): 1,620 to 2,427 s each on 16 vCPUs (AMD EPYC, Intel Xeon)."]}